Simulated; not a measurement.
{"formula": "CoPt2", "space_group": "I4/mmm", "property": "relaxed structure and formation energy", "method": {"name": "r²SCAN", "program": "our DFT code", "known_error": "On magnetic metals in our tests, it missed measured formation enthalpies by 0.08 eV per atom and volumes by 2% on average. Its competing phases and elements may have used any of our builds. Put on one zero, their energies agreed within 0.13 meV per atom in nine of ten, but about one magnetic run in fifty ended in another state."}, "notes": ["A learned potential took the relaxation's first steps, and DFT finished it. No distortion of lower symmetry was looked for, except any that an order of spins or orbitals brings, so the crystal may be unstable against one.", "The values with spin–orbit coupling rest on a further run, with no atom moved and the spins started along c. All the others leave it out. In our tests on six compounds, our DFT code and VASP differed by 0.01 eV per atom on average in the coupling's effect on the formation energy.", "The hull is built from a list of measured and predicted phases of these elements, in the same method. Most of those were relaxed by a learned potential and then loosely by DFT, which in a few left the potential's cell as it was.", "In our tests the cohesive energies of 22 transition metals missed by 0.4 eV per atom on average, and a compound carries its elements' errors in proportion.", "The states at the Fermi level are averaged over about 0.1 eV.", "The formation energy is relative to ferromagnetic fcc Co (lower in r²SCAN than its usual form) and fcc Pt.", "Our list of phases has no other structure of this formula, so none was compared.", "r²SCAN puts the magnetic metals Cr, Fe and Co too low in energy beside many of their compounds, so one that has been made can seem unstable, most of all where that element is among its competing phases. In our tests, the formation energies of CoSb, Co₂P, Zr₂Co, HfCo₂, FeGe, FeSi and Cr₃Si lay about 0.1 to 0.2 eV per atom above measured ones, but those of Pt's alloys with Cr or Fe (CrPt₃, FePt, FePt₃ and Fe₃Pt) lay about as far below.", "r²SCAN can give a metal moments that are too large, or that the real one lacks, and can choose the wrong order."], "caution": "Some of these results are doubtful; see the notes after them.", "structure": {"cell": {"a": 2.715, "c": 11.409}, "sites": [["Co", "2a", 0, 0, 0], ["Pt", "4e", 0, 0, 0.3427]], "relaxed_in": "r²SCAN", "before_relaxation": {"source": "a calculated one from the Alexandria database", "space_group": "C2/m", "cell": {"a": 10.295, "b": 2.729, "c": 6.35, "beta": 105.29}, "sites": [["Co", "4i", 0.0244, 0, 0.3054], ["Pt", "4i", 0.3199, 0, 0.3739], ["Pt", "4i", 0.3649, 0, 0.9644]]}}, "values": {"formation_energy_eV_per_atom": -0.153, "energy_above_hull_meV_per_atom": 0, "cohesive_energy_eV_per_atom": 5.52, "band_gap_eV": 0.0, "states_at_fermi_level_per_eV_per_atom": 0.63, "unenhanced_sommerfeld_coefficient_mJ_per_K2_per_mol_of_atoms": 1.49, "density_g_per_cm3": 17.73, "volume_Å3_per_atom": 14.02, "magnetic_order": "ferromagnetic", "kind_of_order_is_decided_in_this_method": true, "net_moment_μB_per_formula_unit": 2.75, "formation_energy_with_spin_orbit_eV_per_atom": -0.134, "band_gap_with_spin_orbit_eV": 0.0, "states_at_fermi_level_with_spin_orbit_per_eV_per_atom": 0.7, "dimensions_of_bonding": 3, "is_polar": false, "nearest_neighbours_Å": {"Co–Pt": 2.63}, "neighbours": {"Co": "8 Pt at 2.63 Å and 4 Co at 2.72 Å [cuboctahedron]", "Pt": "4 Co at 2.63 Å and 8 Pt (4 at 2.72 and 4 at 2.86 Å) [cuboctahedron]"}, "lowest_mixture_of_other_formulas": [{"formula": "Co3Pt5", "space_group": "P4/mmm", "share_of_atoms": 0.727, "formation_energy_eV_per_atom": -0.149, "structure_is_from": "Alexandria"}, {"formula": "Co2Pt7", "space_group": "Fmmm", "share_of_atoms": 0.273, "formation_energy_eV_per_atom": -0.123, "structure_is_by_analogy": true}], "energy_above_that_mixture_meV_per_atom": -12}, "notes_on_the_results": {"notes": ["The crystal's relaxation moved far from the starting structure.", "The crystal's relaxation began in space group C2/m with 6 atoms in the primitive cell, and ended within 0.03 Å of the higher symmetry of space group I4/mmm.", "The relaxed crystal is itself among the listed phases, one from Alexandria."]}, "run_times": {"relaxation_and_ground_state": ["The learned potential PET-OMat, first guess at the structure, which DFT may not use (6 atoms): 10 s on 4 vCPUs (AMD EPYC).", "Our DFT code, r²SCAN single point, 16 runs: from 10 s (6 atoms, 120 k-points, spin-polarised) to 43 s (6 atoms, 400 k-points, spin-polarised, light settings) on 4 vCPUs (AMD EPYC), summing to 5.1 min.", "Our DFT code, r²SCAN single point, 23 runs (spin-polarised): from 6 s (12 atoms, 216 k-points, light settings) to 39 s (24 atoms, 288 k-points) on 16 vCPUs (AMD EPYC), summing to 7.7 min.", "Our DFT code, r²SCAN relaxation, 12 runs (spin-polarised): from 19 s (6 atoms, 480 k-points, 8 steps) to 1.7 min (24 atoms, 120 k-points, 11 steps) on 16 vCPUs (AMD EPYC), summing to 7.9 min.", "Our DFT code, r²SCAN single point with band energies (3 atoms, 4,608 k-points, bands at 387 k-points, spin-polarised): 28 s on 4 vCPUs (AMD EPYC).", "Our DFT code, r²SCAN single point with density of states (3 atoms, 3,087 k-points, spin-polarised): 18 s on 4 vCPUs (AMD EPYC).", "Our DFT code, r²SCAN+SOC single point with density of states (3 atoms, 3,087 k-points): 18 s on 16 vCPUs (AMD EPYC).", "Together these used 4.6 vCPU-hours."]}}